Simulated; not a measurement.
{"formula": "InHfNbO6", "space_group": "P-31c", "property": "band gap", "method": {"name": "HSE06, without phonons or spin–orbit coupling, but for the values that name the coupling", "program": "dft"}, "notes": ["HSE06's band edges were sought on its k-mesh, at points where the ground state's bands lie at or near their edges, and where its own levels pointed to a narrower gap. So a place that symmetry doesn't fix is usually taken from those bands, and is only rough.", "The change that spin–orbit coupling makes to the gap is from HSE06 made self-consistent with it.", "Coordinates of k are in the reciprocal axes of the conventional cell."], "values": {"band_gap_eV": 4.25, "gap_type": "indirect", "valence_top_at": "Γ", "conduction_bottom_at": "near k = (0.33, 0.33, 0.47)", "least_direct_gap_eV": 4.41, "least_direct_gap_at": "near k = (0.66, −0.33, 0.41)", "band_gap_with_spin_orbit_eV": 4.25, "least_direct_gap_with_spin_orbit_eV": 4.41}, "structure": {"cell": {"a": 5.307, "c": 9.1}, "sites": [["In", "2b", 0, 0, 0], ["Hf", "2c", "1/3", "2/3", 0.25], ["Nb", "2d", "2/3", "1/3", 0.25], ["O", "12i", 0.0124, 0.3535, 0.6331]], "relaxed_in": "r²SCAN", "starting_structure": "a calculated one from the Alexandria database"}, "ground_state": {"method": "r²SCAN", "program": "dft", "energy_above_hull_meV_per_atom": 101, "band_gap_eV": 3.24, "band_gap_with_spin_orbit_eV": 3.24, "magnetic_order": "none"}, "notes_on_the_results": {"on_the_method": {"known_error": "In our tests on 35 oxides of early transition metals to which it gave over 4 eV, HSE06's gap was always wider than the measured one, mostly an edge of absorption, by 1.0 eV on average."}}, "run_times": {"this_property": ["HSE06 single point with band energies (18 atoms, 32 k-points, bands at 2 k-points): 20 s on 16 vCPUs (AMD EPYC).", "HSE06+SOC single point with band energies (18 atoms, 32 k-points, bands at 2 k-points): 85 s on 32 vCPUs (AMD EPYC).", "Together these used 51 vCPU-minutes."]}}